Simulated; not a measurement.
{"formula": "InTaO4", "space_group": "P2/c", "property": "effective masses", "method": {"name": "r²SCAN without spin–orbit coupling or phonons, as the bare bands' conductivity masses, averaged over each edge's carriers at 300 K", "program": "The DFT code and BoltzTraP2 26.3.1", "known_error": "In our tests against HSE06 with spin–orbit coupling, r²SCAN's mean masses were 8% off for the electrons of 12 semiconductors and 13% off for the holes of nine, which were mostly too light."}, "notes": ["A carrier's mass is the harmonic mean over directions.", "The distance to the next band is the least at one k-point, among the states within 0.1 eV of the edge.", "Coordinates of k are in the reciprocal axes of the conventional cell.", "The remaining notes are on the crystal's structure and ground state.", "In a wide-gap oxide of Ti, V, Nb, Ta, Mo or W, the gap in r²SCAN is typically 0 to 15% below the measured edge of absorption, by our tests."], "caution": "Some of these results are doubtful; see the notes after them.", "structure": {"cell": {"a": 4.843, "b": 5.799, "c": 5.168, "beta": 91.31}, "sites": [["In", "2e", 0, 0.1772, 0.25], ["Ta", "2f", 0.5, 0.6733, 0.25], ["O", "4g", 0.2404, 0.1202, 0.5994], ["O", "4g", 0.2856, 0.3969, 0.0633]], "relaxed_in": "r²SCAN", "starting_structure": "a measured one from the Crystallography Open Database"}, "values": {"electron_mass_mₑ": 1.1, "electron_masses_by_direction_mₑ": {"at 41° from c": 0.73, "along b": 1.2, "at 41° from the normal to the bc plane": 2.4}, "electron_density_of_states_mass_mₑ": 2.0, "effective_density_of_conduction_states_at_300_K_per_cm3": 6.9e+19, "conduction_bottom_at": "near k = (0.13, 0, 0.45)", "distance_to_the_next_conduction_band_eV": 0.12, "hole_mass_mₑ": 2.9, "hole_masses_by_direction_mₑ": {"along c": 2.5, "along a": 3.1, "along b": 3.3}, "hole_density_of_states_mass_mₑ": 4.3, "effective_density_of_valence_states_at_300_K_per_cm3": 2.2e+20, "valence_top_at": "near k = (0.33, 0, −0.26)", "distance_to_the_next_valence_band_eV": 0.03}, "ground_state": {"method": "r²SCAN", "program": "dft", "energy_above_hull_meV_per_atom": 0, "magnetic_order": "none"}, "notes_on_the_results": {"notes": ["A check of the slopes at some points suggests that the interpolation makes the holes about 8% too heavy."]}, "run_times": {"this_property": ["r²SCAN single point with band energies, 2 runs (12 atoms, 72 k-points): 7 s (bands at 2 k-points) and 9 s (bands at 111 k-points) on 4 vCPUs.", "r²SCAN single point with band energies, 4 runs (12 atoms, 72 k-points): from 9 s (bands at 284 k-points) to 12 s (bands at 320 k-points) on 16 vCPUs, summing to 40 s.", "BoltzTraP2, band interpolation and Boltzmann transport (12 atoms, 7 bands, 611 irreducible k-points): 10 s on 4 vCPUs (AMD EPYC).", "Together these used 12 vCPU-minutes."]}}